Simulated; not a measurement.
{"formula": "BeCN2", "space_group": "I-42d", "property": "point defect", "of": {"defect": "Li on Be's site"}, "method": {"name": "HSE06 supercell at one k-point, with the atoms held where r²SCAN left them after a search in PBEsol, and corrected for its size", "program": "VASP 6.6.1, with our DFT code for the band gap and the permittivities, and pydefect 0.10.1 for the correction", "known_error": "Only two deep acceptors' levels were checked, which were 0.06 and 0.13 eV deeper than measured; it binds localised holes less deeply than our study in r²SCAN, by up to 2 eV in the widest gaps."}, "notes": ["Charges from +3 to −1 were calculated, in a supercell of 128 atoms whose images lie 10.9 Å apart. There, at one mean-value k-point, away from Γ, VASP relaxed 17 defect structures with PBEsol, and then, with r²SCAN, the best at each charge that the defect held. A relaxation stops, often at its first step in the second functional, once it is predicted to gain under 4 meV more in the first or 8 meV in the second, and that gain is counted. One that runs out of steps may have up to 50 meV left. The size correction (after Kumagai and Oba) uses a static permittivity of 5.3 to 9.0 by axis.", "Only the nearest neighbours are listed, so longer bonds may be left out.", "The remaining notes are on the crystal's structure and ground state.", "The gap in r²SCAN is typically 20 to 30% too narrow, by our tests."], "caution": "Some of these results are doubtful; see the notes after them.", "structure": {"cell": {"a": 7.723, "c": 5.052}, "sites": [["Be", "8d", 0.0525, 0.25, 0.125], ["C", "8d", 0.5625, 0.25, 0.125], ["N", "16e", 0.0708, 0.6977, 0.3977]], "relaxed_in": "r²SCAN", "starting_structure": "a guess, made by putting other elements into another crystal's structure, and relaxing or resizing it with learned potentials"}, "values": {"host_band_gap_eV": 5.8, "stable_charges": null, "transition_levels": [{"charges": "+2/0", "above_valence_band_eV": null, "below_conduction_band_eV": null}, {"charges": "0/-1", "above_valence_band_eV": 0.68, "below_conduction_band_eV": 5.12}]}, "ground_state": {"method": "r²SCAN", "program": "our DFT code", "energy_above_hull_meV_per_atom": 61, "magnetic_order": "none"}, "notes_on_the_results": {"notes": ["VASP then ran HSE06 on four of the defect's structures and on the perfect cell, with the atoms held. Those are the states that were stable in r²SCAN or might become so, and the hybrid hasn't tested any other charge. The valence-band top is the perfect cell's highest level, moved by r²SCAN's step from its k-point to the true top, and the gap of 5.8 eV is HSE06's by our DFT code.", "As the Fermi level rises through the gap, the defect's charge seems to go from +2 to 0, then −1. (+2/0) isn't settled: at a charge of +1, a further electron may well be held like the one before it, but this method can't show by how much. Whatever that state's energy, the charges +2 and 0 cross 0.30 eV above the valence-band top and 5.51 eV below the conduction-band bottom. The charge of 0 may not be stable at all, since the state at a charge of +1 may lie lower. (0/−1) lies 0.68 eV above the valence-band top and 5.12 eV below the conduction-band bottom.", "Counting from the valence-band top, the study from r²SCAN's energies, in the same gap, has (0/−1) at 1.33 eV. That study's energy at a charge of 0 isn't plain r²SCAN's, whose self-interaction tends to spread a carrier. The trapped hole's energy is taken from its orbital, as calculated in the same structure without that carrier.", "At a charge of −1, it has 4 N at 1.97 to 2.07 Å, where Be had 4 N at 1.72 to 1.78 Å. At a charge of 0, with one unpaired electron and 70% of the atoms' spin on two N, it has 3 N at 1.89 to 1.97 Å, where Be had 4 N at 1.72 to 1.78 Å (of which 1 N is now 2.68 Å away), and lies 0.5 Å off the site. At a charge of +2, with one unpaired electron and 83% of the atoms' spin on four N, it has 4 N at 1.85 to 2.02 Å, where Be had 4 N at 1.72 to 1.78 Å (of which 1 N is now 2.83 Å away), and lies 1.3 Å off the site, and 3 N atoms have moved 0.7 to 1.0 Å off their sites, and two N have formed a bond of 1.36 Å.", "At a charge of +2, HSE06 leaves a force of 1.2 eV/Å, net of any in the perfect cell, on an atom, so that state might gain up to some tenths of an eV by relaxing. With self-interaction taken out, the study in r²SCAN traps a hole 1.33 eV from the valence-band top, at a charge of 0. Methods can differ by half an eV or more on such a carrier, even on one structure.", "No starting structure put a second hole into the first one's distortion, so a state with two may lie lower than any here, which would deepen its level or add one.", "HSE06 often makes so wide a gap too narrow, by a few tenths of an eV or, in the widest, by over 2 eV, so levels may lie further from one edge or both than is given, and one just inside the true gap may be missed.", "The remaining notes are on the crystal's structure and ground state.", "The crystal lies 61 meV per atom above another structure of this formula, one from our own calculations in space group Cmc2_1."]}, "run_times": {"this_property": ["Our DFT code, r²SCAN single point (16 atoms, 81 k-points): 6 s on 4 vCPUs (AMD EPYC).", "Our DFT code, HSE06 single point with band energies (16 atoms, 45 k-points, bands at 3 k-points): 34 s on 16 vCPUs (AMD EPYC).", "Our DFT code, r²SCAN single point with band energies (16 atoms, 6×6×6 k-mesh, bands at 4 k-points): 9 s on 4 vCPUs (AMD EPYC).", "Our DFT code, r²SCAN DFPT Γ-point phonons, permittivity and Born charges with their ground state (16 atoms, 81 k-points, further k-points of its own for the field's response): 21 s on 16 vCPUs (AMD EPYC).", "pydefect, finite-size charge corrections, 26 runs: 2 to 6 s each on 4 vCPUs (AMD EPYC), summing to 76 s.", "Its runs, timed or not, include those on the perfect crystal, and the semilocal search for the defect's structures."]}}